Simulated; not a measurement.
{"formula": "Ca2YIn", "space_group": "P4mm", "property": "a calculation that gave no result", "of": {"calculation": "the spins' linear response", "settings": {"transition": "Curie", "functional": "r2SCAN"}}, "method": {"name": "the spins' linear response, for the crystal as relaxed in r²SCAN", "program": "dft"}, "caution": "The crystal's structure or ground state is in some doubt; see the notes after the results.", "structure": {"cell": {"a": 3.734, "c": 9.735}, "sites": [["Ca", "1a", 0, 0, 0], ["Ca", "1b", 0.5, 0.5, 0.3143], ["Y", "1a", 0, 0, 0.5996], ["In", "1b", 0.5, 0.5, 0.7916]], "relaxed_in": "r²SCAN", "starting_structure": "a calculated one from the Alexandria database"}, "ground_state": {"method": "r²SCAN", "program": "dft", "energy_above_hull_meV_per_atom": 105, "magnetic_order": "ferromagnetic", "kind_of_order_is_decided_in_this_method": false}, "notes_on_the_results": {"notes": ["The calculation in r²SCAN gave no ordering temperature. In this calculation the moments die, so there is nothing to couple.", "The remaining notes are on the crystal's structure and ground state.", "The magnetic order is undecided, since an order that lay near or below parallel spins in rougher runs has no final run on this structure. DFT often gives a metal weak moments that the real one lacks, so this one's may not be real."]}, "run_times": {"this_calculation": ["r²SCAN single point (8 atoms, 60 k-points, spin-polarised, light settings): 10 s on 4 vCPUs (AMD EPYC)."]}}